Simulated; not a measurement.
{"formula": "CaNb2O6", "space_group": "C2/m", "property": "infrared spectrum", "method": {"name": "r²SCAN, from the harmonic vibrations at Γ and the Born charges", "program": "dft", "known_error": "In our tests of r²SCAN on 200 measured infrared and Raman lines of 41 crystals, half of the frequencies were within 1.6% and nine in ten within 7%, soft ones worst, but no intensity was compared with a measurement."}, "notes": ["By symmetry, the optical modes are 8Ag + 4Bg, seen in Raman spectra alone; and 4Au + 8Bu, seen in infrared spectra alone.", "Only a few kinds of bond are examined in naming a mode's motion, so it may also stretch others.", "The lines are at their harmonic, transverse frequencies. Stability away from Γ wasn't calculated. Intensities are areas, averaged over directions and for a mole of the formula as it's written. A relative one has the largest as 100, and is null where symmetry forbids the line. Brackets give the direction of the field that is absorbed. Only the main shares of the kinetic energy are given.", "The remaining notes are on the crystal's structure and ground state.", "In a wide-gap oxide of Ti, V, Nb, Ta, Mo or W, the gap in r²SCAN is typically 0 to 15% below the measured edge of absorption, by our tests."], "caution": "Some of these results are doubtful; see the notes after them.", "values": {"infrared_active_lines": 12, "strongest_line_cm-1": 515, "its_intensity_km_per_mol": 2905, "total_intensity_km_per_mol": 10493, "highest_polar_longitudinal_frequency_cm-1": 898, "lines": [{"frequency_cm-1": 144, "symmetry": "Bg", "relative_intensity": null, "raman_active": true, "kinetic_energy": "Nb 92%"}, {"frequency_cm-1": 146, "symmetry": "Au (∥ b)", "relative_intensity": 0, "raman_active": false, "kinetic_energy": "Ca 69%, Nb 21%"}, {"frequency_cm-1": 160, "symmetry": "Bu (⊥ b)", "relative_intensity": 10, "raman_active": false, "kinetic_energy": "Ca 68%, O 26%"}, {"frequency_cm-1": 160, "symmetry": "Ag", "relative_intensity": null, "raman_active": true, "kinetic_energy": "Nb 64%, O 36%"}, {"frequency_cm-1": 205, "symmetry": "Bg", "relative_intensity": null, "raman_active": true, "kinetic_energy": "O 96%"}, {"frequency_cm-1": 206, "symmetry": "Bu (⊥ b)", "relative_intensity": 26, "raman_active": false, "kinetic_energy": "O 69%, Ca 29%"}, {"frequency_cm-1": 215, "symmetry": "Ag", "relative_intensity": null, "raman_active": true, "kinetic_energy": "Nb 52%, O 48%"}, {"frequency_cm-1": 243, "symmetry": "Bu (⊥ b)", "relative_intensity": 7, "raman_active": false, "kinetic_energy": "Ca 57%, O 34%"}, {"frequency_cm-1": 255, "symmetry": "Au (∥ b)", "relative_intensity": 32, "raman_active": false, "kinetic_energy": "O 81%"}, {"frequency_cm-1": 263, "symmetry": "Ag", "relative_intensity": null, "raman_active": true, "kinetic_energy": "O 80%, Nb 20%"}, {"frequency_cm-1": 286, "symmetry": "Bu (⊥ b)", "relative_intensity": 18, "raman_active": false, "kinetic_energy": "O 69%, Nb 19%"}, {"frequency_cm-1": 301, "symmetry": "Au (∥ b)", "relative_intensity": 21, "raman_active": false, "kinetic_energy": "O 86%"}, {"frequency_cm-1": 303, "symmetry": "Bg", "relative_intensity": null, "raman_active": true, "kinetic_energy": "O 98%"}, {"frequency_cm-1": 313, "symmetry": "Ag", "relative_intensity": null, "raman_active": true, "kinetic_energy": "O 69%, Nb 31%"}, {"frequency_cm-1": 379, "symmetry": "Bu (⊥ b)", "relative_intensity": 6, "raman_active": false, "kinetic_energy": "O 92%"}, {"frequency_cm-1": 458, "symmetry": "Ag", "relative_intensity": null, "raman_active": true, "kinetic_energy": "O 98%"}, {"frequency_cm-1": 488, "symmetry": "Ag", "relative_intensity": null, "raman_active": true, "kinetic_energy": "O 95%"}, {"frequency_cm-1": 490, "symmetry": "Bu (⊥ b)", "relative_intensity": 27, "raman_active": false, "kinetic_energy": "O 72%, Nb 26%"}, {"frequency_cm-1": 515, "symmetry": "Au (∥ b)", "relative_intensity": 100, "raman_active": false, "kinetic_energy": "O 93%", "motion": "stretches Nb–O"}, {"frequency_cm-1": 664, "symmetry": "Bg", "relative_intensity": null, "raman_active": true, "kinetic_energy": "O 98%", "motion": "stretches Nb–O"}, {"frequency_cm-1": 697, "symmetry": "Bu (⊥ b)", "relative_intensity": 86, "raman_active": false, "kinetic_energy": "O 87%", "motion": "stretches Nb–O"}, {"frequency_cm-1": 742, "symmetry": "Ag", "relative_intensity": null, "raman_active": true, "kinetic_energy": "O 85%, Nb 15%", "motion": "stretches Nb–O"}, {"frequency_cm-1": 809, "symmetry": "Bu (⊥ b)", "relative_intensity": 29, "raman_active": false, "kinetic_energy": "O 93%", "motion": "stretches Nb–O"}, {"frequency_cm-1": 862, "symmetry": "Ag", "relative_intensity": null, "raman_active": true, "kinetic_energy": "O 90%", "motion": "stretches Nb–O"}]}, "structure": {"cell": {"a": 9.989, "b": 3.816, "c": 7.229, "beta": 115.85}, "sites": [["Ca", "2a", 0, 0, 0], ["Nb", "4i", 0.18, 0, 0.6304], ["O", "4i", 0.0182, 0, 0.6888], ["O", "4i", 0.2993, 0, 0.432], ["O", "4i", 0.3377, 0, 0.8803]], "relaxed_in": "r²SCAN", "starting_structure": "a guess, made by putting other elements into another crystal's structure, and relaxing or resizing it with learned potentials"}, "ground_state": {"method": "r²SCAN", "program": "dft", "energy_above_hull_meV_per_atom": 16, "magnetic_order": "none"}, "notes_on_the_results": {"notes": ["The second strongest line, at 697 cm⁻¹, is 86% as strong as the strongest, so a small error could make them change places.", "The Born charges, as means over directions and each element's atoms, are 2.77 for Ca, 5.54 for Nb and −2.31 for O. A line's dipole needn't follow from the mean Born charges, since their principal values run from 4.02 to 6.36 for Nb and from −4.98 to −0.89 for O.", "The remaining notes are on the crystal's structure and ground state.", "The crystal's relaxation moved far from the starting structure.", "The crystal lies 16 meV per atom above another structure of this formula, a measured one (COD 9000191) in space group Pbcn."]}, "run_times": {"this_property": ["r²SCAN DFPT Γ-point phonons, permittivity and Born charges with their ground state (9 atoms, 72 k-points, further k-points of its own for the field's response): 13 s on 16 vCPUs (AMD EPYC)."]}}